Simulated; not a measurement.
{"formula": "CaAl2Si2O8", "space_group": "P-1", "property": "point defect", "of": {"defect": "N on O's site", "site": ["O", "2i", 0.0066, 0.0651, 0.331]}, "method": {"name": "r²SCAN supercell at one k-point, searched from several starting structures in PBEsol, corrected for its size, and set against HSE06's band edges", "program": "VASP 6.6.1, with our DFT code for the band edges and the permittivity, and pydefect 0.10.1 for the correction", "known_error": "Twenty-four acceptors' levels were 0.26 eV from measured ones on average, and mostly too deep; formation energies were 0.5 eV off for Schottky and Frenkel pairs, nearly all in halides, and a like calculation of neutral oxygen vacancies was 0.8 eV off."}, "notes": ["Charges from +3 to −1 were calculated, in a supercell of 104 atoms whose images lie 11.4 Å apart. There, at one mean-value k-point, away from Γ, VASP relaxed 19 defect structures with PBEsol, and then, with r²SCAN, the best at each charge that the defect held. A relaxation stops, often at its first step in the second functional, once it is predicted to gain under 4 meV more in the first or 8 meV in the second, and that gain is counted. One that runs out of steps may have up to 50 meV left. The size correction (after Kumagai and Oba) uses a static permittivity of 5.5 to 10.2 by axis. Of three sites it is on the one that is lowest at a charge of −1, by 0.15 and 0.16 eV in PBEsol. Its other charges were started only there, and on another site its levels may differ. Of the 16 sites that O has, only three were calculated.", "The remaining notes are on the crystal's structure and ground state.", "The gap in r²SCAN is typically 20 to 30% too narrow, by our tests."], "caution": "Some of these results are doubtful; see the notes after them.", "values": {"host_band_gap_eV": 6.72, "stable_charges": null, "transition_levels": [{"charges": "+3/+1", "above_valence_band_eV": null, "below_conduction_band_eV": null}, {"charges": "+1/0", "above_valence_band_eV": null, "below_conduction_band_eV": null}, {"charges": "0/-1", "above_valence_band_eV": 3.32, "below_conduction_band_eV": 3.41}], "formation_energy_with_fermi_level_at_valence_band_top_eV": {"+3": -0.37, "+2": 0.62, "+1": null, "0": 2.48, "-1": 5.79}, "formation_energy_with_fermi_level_in_mid_gap_eV": 2.43, "growth_for_these_energies": {"favours_the_defect": "most", "chemical_potentials_from_elements_at_0_K_eV": {"N": -1.03, "O": -3.68}, "in_equilibrium_with": ["N₂ gas at 1000 K and 1 bar", "solid SiO₂ from the Materials Project", "solid Si₂ON₂ from the Materials Project"]}, "unpaired_electrons": {"+3": 0, "+1": 0, "0": 1, "-1": 0}, "capture_of_a_carrier": {"charge_before": 0, "captures": "electron", "zero_phonon_line_eV": 3.41, "relaxation_energy_eV": 1.42, "mean_phonon_energy_meV": 77, "huang_rhys_factor": 18.3, "classical_barrier_to_nonradiative_capture_eV": 0.7, "emission_peak_if_radiative_eV": 1.99, "emission_width_at_300_K_eV": 0.82}}, "structure": {"cell": {"a": 8.149, "b": 8.765, "c": 9.474, "alpha": 89.68, "beta": 82.3, "gamma": 84.89}, "sites": [["Ca", "2i", 0.1892, 0.0816, 0.0767], ["Ca", "2i", 0.2677, 0.4224, 0.5], ["Al", "2i", 0.0238, 0.7778, 0.555], ["Al", "2i", 0.1114, 0.7278, 0.0475], ["Al", "2i", 0.3802, 0.4324, 0.8101], ["Al", "2i", 0.4997, 0.0598, 0.3112], ["Si", "2i", 0.0016, 0.4458, 0.2061], ["Si", "2i", 0.1064, 0.07, 0.706], ["Si", "2i", 0.4044, 0.7607, 0.4459], ["Si", "2i", 0.4762, 0.7462, 0.9544], ["O", "2i", 0.0066, 0.0651, 0.331], ["O", "2i", 0.0088, 0.7002, 0.8982], ["O", "2i", 0.026, 0.12, 0.8703], ["O", "2i", 0.0664, 0.3778, 0.3531], ["O", "2i", 0.089, 0.2071, 0.5901], ["O", "2i", 0.1337, 0.5592, 0.1377], ["O", "2i", 0.1828, 0.4658, 0.7539], ["O", "2i", 0.2282, 0.6983, 0.5108], ["O", "2i", 0.2924, 0.8255, 0.0217], ["O", "2i", 0.295, 0.0102, 0.7122], ["O", "2i", 0.3725, 0.9148, 0.3596], ["O", "2i", 0.3955, 0.2802, 0.9289], ["O", "2i", 0.4329, 0.1314, 0.1536], ["O", "2i", 0.4455, 0.5958, 0.8723], ["O", "2i", 0.4748, 0.2154, 0.4325], ["O", "2i", 0.4974, 0.3887, 0.6414]], "relaxed_in": "r²SCAN", "starting_structure": "a calculated one from the Materials Project"}, "ground_state": {"method": "r²SCAN", "program": "our DFT code", "energy_above_hull_meV_per_atom": 4, "magnetic_order": "none"}, "notes_on_the_results": {"notes": ["Aligned by the mean electrostatic potential, HSE06's valence-band top lies 0.84 eV below r²SCAN's, and its conduction-band bottom 0.27 eV above r²SCAN's, whose gap is 5.61 eV with the supercell's settings. Unless it is said below, a deep level stays put while those edges move, so its depth changes by that edge's shift.", "At a charge of −1, it has 1 Si at 1.65 Å, 1 Al at 1.75 Å and 1 Ca at 2.35 Å, where O had 1 Si at 1.63 Å and 1 Al at 1.73 Å. At a charge of 0, with one unpaired electron and 80% of the atoms' spin on one N, it has 1 Si at 1.72 Å, 1 Al at 1.82 Å and 1 Ca at 2.56 Å, where O had 1 Si at 1.63 Å, 1 Al at 1.73 Å and 1 Ca at 2.67 Å. At a charge of +3, it has 1 O at 1.24 Å and 1 Al at 1.92 Å, where O had 1 Si at 1.63 Å and 1 Al at 1.73 Å (of which 1 Si is now 1.85 Å away), and lies 0.6 Å off the site, and one O atom has moved 2.0 Å towards the defect's site.", "At a charge of +1 it or the atoms near it can rearrange, but the best such structure that was found misses being stable by 0.17 eV where it comes nearest: it has 1 O at 1.62 Å, 1 Si at 1.79 Å and 1 Al at 1.91 Å, where O had 1 Si at 1.63 Å and 1 Al at 1.73 Å, and lies 0.9 Å off the site, and one O atom has moved 0.8 Å towards the defect's site.", "These energies put the crystal 4 meV per atom above its competing phases of other formulas, which is within the functional's error, so it is taken as level with them, which narrows the chemical potentials' range or fixes them.", "At a charge of 0 the defect can capture an electron from the conduction-band bottom, which frees 3.41 eV. The atoms then move, by 3.5 amu^½ Å in mass-weighted distance, and give 1.42 eV to phonons, so the emission peaks at 1.99 eV. Of that relaxation, 0.47 eV is the correction for the cell's size, mostly for the ions' polarisation beyond it. The motion and its forces are only those within the cell. By the forces that set off that motion, the phonons' mean energy is 77 meV, and so the Huang–Rhys factor is 18. That makes the band 0.78 eV wide at half its height in the cold, and 0.82 eV at 300 K. The two states' parabolas cross 0.70 eV up, which is the classical barrier to capture without light. Any error in HSE06's gap passes into these energies. Stiff modes rule the phonons' mean energy, so the Huang–Rhys factor is a lower bound. In our tests in GaN, this method's emission peaks were 0.15 to 0.9 eV too low.", "The closed shell at a charge of +1 came out unstable beside a stable open one, from whose structure it wasn't started. So a lower form or spin of it may have been missed, and its energy and levels aren't settled.", "These numbers aren't settled, and are only for information. The charges that came out stable are +3, 0 and −1. With the Fermi level at the valence-band top, the formation energy came out at 1.70 eV at a charge of +1. Counted from the valence-band top, the runs put the level (+3/0) at 0.95 eV.", "N₂ and O₂ are taken as no richer than at 1000 K and 1 bar, and all else is at 0 K. With the Fermi level less than 0.12 eV above the valence-band top, or less than 0.93 eV below the conduction-band bottom, its energy is below zero, so it would form until it had pushed the Fermi level back.", "The size correction reaches 1.9 eV, so the energy at a charge of +3 is less sure. Only the nearest neighbours are listed, so longer bonds may be left out. HSE06 often makes so wide a gap too narrow, by a few tenths of an eV or, in the widest, by over 2 eV, so levels may lie further from one edge or both than is given, and one just inside the true gap may be missed. The edges' error also passes into the formation energies of charged states, and of those with a shallow or localised carrier.", "Another form of this crystal is 4 meV per atom lower, so this one may be unstable to a distortion that this supercell can't hold."]}, "run_times": {"this_property": ["Our DFT code, r²SCAN single point (52 atoms, 16 k-points): 9 s on 16 vCPUs (AMD EPYC).", "Our DFT code, HSE06 single point (52 atoms, 12 k-points): 2.5 min on 32 vCPUs (AMD EPYC).", "Our DFT code, r²SCAN single point with band energies (52 atoms, 36 k-points, bands at 4 k-points): 17 s on 16 vCPUs (AMD EPYC).", "Our DFT code, r²SCAN DFPT Γ-point phonons, permittivity and Born charges with their ground state (52 atoms, 16 k-points, further k-points of its own for the field's response): 9 s on one H100 GPU.", "pydefect, finite-size charge corrections, 22 runs: 2 to 4 s each on 4 vCPUs (AMD EPYC), summing to 62 s.", "Its runs, timed or not, include those on the perfect crystal, and any on an element, but not those behind its hull of competing phases."]}}